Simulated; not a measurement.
{"formula": "Al2Se3", "space_group": "Cc", "property": "surface energy and band edges", "of": {"face": "(2 0 1)", "terminations": ["Se, with Al at 0.73 Å beneath it as cut", "Se, with Al at 0.51 Å and Se at 1.03 Å beneath it as cut"]}, "method": {"name": "r²SCAN on a slab", "program": "dft"}, "notes": ["The cut isn't flat, but goes round some atoms.", "The cut breaks 5.1 Al–Se (2.43 to 2.45 Å) bonds per nm², for the two new faces together.", "The slab's two sides differ, so its energy and stress are their means, and any pair of numbers is in the order of the terminations.", "The slab is bare and stoichiometric. A learned potential (PET-OMat) chose its cut.", "The remaining notes are on the crystal's structure and ground state.", "The gap in r²SCAN is typically 20 to 30% too narrow, by our tests."], "caution": "Some of these results are doubtful; see the notes after them.", "structure": {"cell": {"a": 11.824, "b": 6.78, "c": 7.392, "beta": 121.09}, "sites": [["Al", "4a", 0, 0.0657, 0], ["Al", "4a", 0.1589, 0.4035, 0.4879], ["Se", "4a", 0.0292, 0.4139, 0.1035], ["Se", "4a", 0.2021, 0.0889, 0.6288], ["Se", "4a", 0.3628, 0.4112, 0.1152]], "relaxed_in": "r²SCAN", "starting_structure": "a measured one from the Crystallography Open Database", "slab": {"atoms": 60, "thickness_A": 19.3, "surface_cell": {"a": 6.78, "b": 12.09, "gamma": 106.3}}}, "values": {"mean_surface_energy_J_per_m2": null, "ionisation_energy_eV": null, "electron_affinity_eV": null}, "ground_state": {"method": "r²SCAN", "program": "dft", "energy_above_hull_meV_per_atom": 0, "magnetic_order": "none"}, "notes_on_the_results": {"notes": ["As cut, the slab has an electric field inside, from a polar cut or from charge that passes between its sides, and it wasn't relaxed. Another termination of this face needn't have one. Such a field tilts a slab's levels, and makes its energy depend on its thickness. So its figures are unreliable, and none is given as a value."], "on_the_method": {"known_error": "None applies, since it gives no value."}}, "run_times": {"this_property": ["The learned potential PET-OMat, first guess at the structure, which DFT may not use (10 atoms): 10 s on 4 vCPUs (AMD EPYC).", "The learned potential PET-OMat, screening and relaxations of candidate slabs, 4 runs (at most 128 atoms): from 67 s (1 face) to 6.0 min (14 faces) on 16 vCPUs, summing to 11 min.", "r²SCAN single point, 19 runs: from 10 s (20 atoms, 32 k-points) to 3.2 min (80 atoms, 32 k-points, cell with vacuum) on 16 vCPUs (AMD EPYC), summing to 21 min.", "r²SCAN single point, 5 runs: from 12 s (10 atoms, 45 k-points) to 53 s (40 atoms, 4 k-points, cell with vacuum) on 4 vCPUs (AMD EPYC), summing to 2.6 min.", "r²SCAN relaxation in a fixed cell, 7 runs (cell with vacuum): from 37 s (40 atoms, 6 k-points, 5 steps) to 2.5 min (120 atoms, 4 k-points, 7 steps) on 16 vCPUs (AMD EPYC), summing to 10 min.", "r²SCAN single point with band energies, 3 runs (cell with vacuum): from 1.9 min (60 atoms, 6 k-points, bands at 17 k-points) to 5.3 min (120 atoms, 4 k-points, bands at 14 k-points) on 16 vCPUs (AMD EPYC), summing to 9.6 min.", "r²SCAN single point with band energies, 2 runs (10 atoms, bands at 1 k-point): 9 s (36 k-points) and 9 s (3×3×3 k-mesh) on 4 vCPUs (AMD EPYC).", "HSE06 single point with band energies (10 atoms, 36 k-points, bands at 5 k-points): 34 s on 16 vCPUs (AMD EPYC).", "HSE06 single point, 2 runs (cell with vacuum): 6.2 min (40 atoms, 4 k-points) and 8.4 min (30 atoms, 9 k-points) on 16 vCPUs (AMD EPYC).", "HSE06 single point (80 atoms, 2 k-points, cell with vacuum): 37 min on 32 vCPUs (Intel Xeon).", "Together these used 38 vCPU-hours.", "These runs were for 5 cuts of its faces together."]}}